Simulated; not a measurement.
{"property": "core-level binding energies and their shifts (XPS)", "surface": "Si₀.₅Ge₀.₅(100), with OH on each dimer's Si and H on its Ge, on alternate sides of the row", "species": "Hf(NMe2)4 (tetrakis(dimethylamido)hafnium), adsorbed whole. Its Hf is bonded to 1 O of the surface; 1 of its N is bonded to 1 Si of the surface.", "structure_from": "r²SCAN+rVV10 in our DFT code relaxed it, after a search with a learned potential. It's the lowest structure found in which the adsorbate stays whole, but the search also met a lower product of a reaction. In that functional it lies at -1.20 eV from the clean slab and the free adsorbate.", "series": ["Core levels after adsorption of compounds of Hf on Si₀.₅Ge₀.₅(100), with OH on each dimer's Si and H on its Ge, on alternate sides of the row, changing the ligands", "Core levels after adsorption of the compounds M(NMe2)4 on Si₀.₅Ge₀.₅(100), with OH on each dimer's Si and H on its Ge, on alternate sides of the row, changing the central atom M", "Core levels after adsorption of Hf(NMe2)4 on Si₀.₅Ge₀.₅(100), changing how the surface is ended"], "slab": "The slab was cut from the bulk crystal, with 7 atomic layers and an H-capped back. The lowest 2 layers and their H are held. The best arrangements from annealing with the learned potential PET-MAD-S were at most 0.01 eV lower in DFT. Here its cell has 28 Si, 28 Ge, 48 H, 4 O, Hf, 8 C and 4 N in all, on 1.22 nm², which makes 0.82 of the added species per nm². The alloy is one random arrangement, with each layer half Ge and every dimer Si–Ge, whereas Ge gathers at a real face.", "definition": "A binding energy is the energy that takes one electron out of that atom's core shell, with the other electrons relaxed and the nuclei held, as in the main line of an X-ray photoelectron spectrum (XPS). It counts from the clean face's vacuum level, with the substrate's own lines held where they are on the clean face, as spectra are aligned in practice. A measured spectrum counts from the sample's Fermi level, and so lies several eV lower, so it's the distances between the lines here, the substrate's included, that compare with one. A shift is this line less the other, so that a positive one is a higher binding energy. Its initial-state part is the change in the depth of the shell's Kohn–Sham level without a hole, and its final-state part is the rest, which is negative where the hole is better screened. Satellites, multiplets and vibrations are left out.", "method": "Plane-wave PAW DFT in VASP 6.6.1, in r²SCAN, HSE06 and PBEsol, all on that one structure, with a cutoff of 450 eV, real-space projectors, Gaussian smearing of 0.05 eV, a shifted 2×2 mesh, and the Coulomb kernel cut off across the vacuum. The PAW files are Si_GW, Ge_d, H, O, Hf_sv_GW, C and N_GW. Each energy is the difference of two self-consistent total energies, with and without the hole (ΔSCF). The hole is spherical and has no spin, and the rest of the core is frozen. The runs have no spin. The electron leaves the slab. Our own classical correction turns the thin slab, with a hole in every cell, into a thick solid with one hole. It treats the hole as a charge in a layered dielectric (after Komsa and Pasquarello, Phys. Rev. Lett. 110, 095505, 2013), whose permittivity is the slab's own answer to a field in r²SCAN. With a hole the bands' fillings are held, with few or no empty bands, so VASP's warnings of too few bands and of their order are expected. The energy is minimised until a step gains under 3 meV, or for at most 16 steps (twice, if those still gain over 30), in PBEsol from the ground state's orbitals, and then in each other functional from the last one's. That aims at the state which grows out of the ground state, though where the hole pulls an empty level down, electrons can drift into it. Ge's 3d shell is in the valence, so a hole in its 3p shell stands in for one in 3d. HSE06 took one point of that mesh, plus r²SCAN's change from there to the whole mesh. Charges are Bader's, from critic2, and count the hole's own. They're only a rough guide to a shift, since a hole makes its atom's basin swell, and the border between two atoms of one element moves easily. So a species' gain of Bader electrons overstates what the hole draws from the slab, most of all where its atom is bonded to the surface. A bond here is a distance within about 0.4 Å of the sum of two covalent radii.", "scale": "The calculation gives only differences, so each functional is made to match one measured line of each element, which no shift depends on: Hf 4f7/2 at 14.2 eV from the Fermi level in hafnium (as given by the X-Ray Data Booklet), with HSE06 made to match r²SCAN on HfCl4 gas instead; N 1s at 405.52 eV in NH3 gas (as given by Jana and Herbert, 2023); C 1s at 290.84 eV in CH4 gas (as given by Wang and Chong, 2025); Si 2p3/2 at 107.1 eV in SiH4 gas (our estimate from the 107.3 eV that Ozaki et al., 2016 give for Si 2p, which we take for the doublet's centre); O 1s at 539.9 eV in H2O gas (as given by Ozaki et al., 2016); Ge 3d5/2 at 36.85 eV in GeH4 gas (our estimate from the unresolved doublet's 36.9 eV in Perry and Jolly, 1973, on a later calibration). ", "known_errors": "Our lab check was on bare and ended faces of Si, Ge, diamond and SiC, small organic molecules on Si and Ge, and bare III–V faces. r²SCAN missed 31 measured shifts between two lines of one element in one sample by 0.12 eV on average, or 25% of their mean size (HSE06 by 0.12 eV and PBEsol by 0.14 eV), and by 0.6 at most, and had the right sign in 24 of the 25 of 0.2 eV or more. It missed 6 distances between lines of unlike elements by 0.17 eV on average, or 0.06% (HSE06 by 0.16 eV and PBEsol by 0.24 eV), and by 0.3 at most. In a change of those from one species or surface to another it missed by 0.23 eV, or 25% of the changes' mean size. That met our own marks. It had no case like this one, with such a species on this sort of substrate, so these values' errors may be larger. A transition metal's own line in a compound is less sure: r²SCAN missed 6 measured shifts of Ti, Cr, Fe and Co between gases by 0.45 eV on average, or 18% (HSE06 by 0.30 eV). The scale of Hf is set in a metallic crystal, and carries over to other materials less well. On such scales r²SCAN's binding energies of gases were off from measurements by -0.1 to +0.1 eV for Sn, -1.2 to -0.3 eV for Ti, -1.1 to -0.3 eV for Cr, +0.3 to +0.4 eV for Fe and +0.2 to +0.9 eV for Co (at most 0.3%), and no other element was tested. A distance between such a line and another element's has that error too, and shifts between like compounds should be surer. On the molecules by which we chose the PAW files, r²SCAN's shifts differed on average from those of all-electron PySCF, whose whole core relaxes, by 0.04 eV for Hf (2%; 3 molecules; 0.25 eV in the final-state part alone), 0.04 eV for N (1%; 8 molecules; 0.02 eV in the final-state part alone), 0.05 eV for C (1%; 10 molecules; 0.03 eV in the final-state part alone), 0.18 eV for Si (7%; 6 molecules; 0.11 eV in the final-state part alone), 0.03 eV for O (2%; 8 molecules; 0.05 eV in the final-state part alone) and 0.04 eV for Ge (1%; 5 molecules; 0.10 eV in the final-state part alone). In tests on a few insulators and semiconductors, a line moved by 0.03 eV on average and 0.16 at most with the holes twice as far apart, at the same coverage (21 holes, in PBEsol); by 0.03 eV on average and 0.10 at most with a thicker slab (9 holes, in PBEsol); by 0.01 eV on average and 0.08 at most with a finer k-mesh (15 holes, in PBEsol); by 0.03 eV on average and 0.13 at most with a cutoff of 600 eV and exact projectors (9 holes, in r²SCAN). Between our thin slabs of one compound, the distance of the substrate's own lines from each other varies by up to about 0.4 eV (0.7 in SrTiO₃). No shift of a surface species from a free molecule was checked against measurements, and such a one also has the error of the face's vacuum level. The lines are for this coverage, and include the field of the species in the other cells. In three PBEsol tests outside metals, a quarter of the coverage moved a line by 0.14 to 0.37 eV, or 14 to 27% of the species' change to the vacuum level. A line also depends on its structure: bonds 0.02 Å shorter moved one molecule's Hf 4f by 0.22 eV.", "substrate": {"about": "Its own lines are of a hole on one atom near the clean slab's middle, which is only 6 Å under its outermost atoms, moved by their initial-state shifts to the mean of that element's atoms there.", "binding_energy_eV": {"Si 2p3/2": {"r²SCAN": 103.64, "HSE06": 103.74, "PBEsol": 103.76}, "Ge 3d5/2": {"r²SCAN": 33.32, "HSE06": 33.42, "PBEsol": 33.37}}, "standard_deviation_of_those_atoms'_levels_in_r²SCAN_eV": {"Si": 0.15, "Ge": 0.1}, "electronic_permittivity_in_the_slab's_middle_in_r²SCAN": 12.4, "change_of_the_vacuum_level_from_the_clean_face's_in_r²SCAN_eV": -0.45}, "lines": [{"line": "Hf 4f7/2", "atom": "Hf1", "which_is": "Hf in Hf(NMe2)4, bonded to 4 N, and to O of the surface", "atoms_like_it_with_itself": 1, "bond_lengths_ang": {"N": [2.02, 2.03, 2.06, 2.3], "surface O": [2.19]}, "height_over_the_clean_face's_outermost_heavy_atom_ang": 2.1, "doubt": "Its energy was slow to settle, probably as electrons drifted into a level that the hole pulls down. So every functional's value may include some or all of that transfer, and a measured line may be split, or lie higher. ", "binding_energy_eV": {"r²SCAN": 20.1, "HSE06": 20.09, "PBEsol": 19.76}, "shifts": [{"from": "free Hf(NMe2)4's Hf bonded to 4 N", "eV": {"r²SCAN": -0.1, "HSE06": -0.1, "PBEsol": -0.16}, "initial-state_part_in_r²SCAN_eV": 1.0, "final-state_part_in_r²SCAN_eV": -1.1}], "in_r²SCAN": {"bader_charge_without_and_with_the_hole_e": [2.38, 2.38], "species'_gain_of_bader_electrons_with_the_hole": 0.2, "correction_for_the_hole's_images_already_included_eV": 3.25}}, {"line": "N 1s", "atom": "N2", "which_is": "N in Hf(NMe2)4, bonded to 2 C and Hf, and to Si of the surface", "atoms_like_it_with_itself": 1, "bond_lengths_ang": {"C": [1.47, 1.49], "Hf": [2.3], "surface Si": [1.9]}, "height_over_the_clean_face's_outermost_heavy_atom_ang": 0.2, "binding_energy_eV": {"r²SCAN": 403.49, "HSE06": 403.6, "PBEsol": 403.58}, "shifts": [{"from": "free Hf(NMe2)4's N bonded to 2 C and Hf", "eV": {"r²SCAN": 0.52, "HSE06": 0.59, "PBEsol": 0.44}, "initial-state_part_in_r²SCAN_eV": 2.13, "final-state_part_in_r²SCAN_eV": -1.61}], "in_r²SCAN": {"bader_charge_without_and_with_the_hole_e": [-1.45, -1.29], "species'_gain_of_bader_electrons_with_the_hole": 0.21, "correction_for_the_hole's_images_already_included_eV": 2.89}}, {"line": "C 1s", "atom": "C3", "which_is": "C in Hf(NMe2)4, bonded to 3 H and N", "atoms_like_it_with_itself": 8, "bond_lengths_ang": {"H": [1.09, 1.1, 1.1], "N": [1.45]}, "height_over_the_clean_face's_outermost_heavy_atom_ang": 3.8, "binding_energy_eV": {"r²SCAN": 290.41, "HSE06": 290.43, "PBEsol": 290.36}, "shifts": [{"from": "free Hf(NMe2)4's C bonded to 3 H and N (the mean of 8 such atoms, at 290.92 eV in r²SCAN, which lie from 290.85 to 290.98)", "eV": {"r²SCAN": -0.5, "HSE06": -0.51, "PBEsol": -0.53}, "initial-state_part_in_r²SCAN_eV": 0.48, "final-state_part_in_r²SCAN_eV": -0.98}], "in_r²SCAN": {"bader_charge_without_and_with_the_hole_e": [0.37, -0.76], "species'_gain_of_bader_electrons_with_the_hole": 0.12, "range_of_the_like_atoms'_initial-state_shifts_from_this_one_eV": [-0.25, 0.51], "correction_for_the_hole's_images_already_included_eV": 3.45}}, {"line": "N 1s", "atom": "N4", "which_is": "N in Hf(NMe2)4, bonded to 2 C and Hf", "atoms_like_it_with_itself": 3, "bond_lengths_ang": {"C": [1.44, 1.45], "Hf": [2.03]}, "height_over_the_clean_face's_outermost_heavy_atom_ang": 3.0, "binding_energy_eV": {"r²SCAN": 402.36, "HSE06": 402.39, "PBEsol": 402.51}, "shifts": [{"from": "free Hf(NMe2)4's N bonded to 2 C and Hf", "eV": {"r²SCAN": -0.6, "HSE06": -0.61, "PBEsol": -0.62}, "initial-state_part_in_r²SCAN_eV": 0.45, "final-state_part_in_r²SCAN_eV": -1.05}], "in_r²SCAN": {"bader_charge_without_and_with_the_hole_e": [-1.29, -1.2], "species'_gain_of_bader_electrons_with_the_hole": 0.12, "range_of_the_like_atoms'_initial-state_shifts_from_this_one_eV": [-0.03, 0.29], "correction_for_the_hole's_images_already_included_eV": 3.36}}, {"line": "Si 2p3/2", "atom": "Si5", "which_is": "surface Si bonded to O, Si and 2 Ge, and to N of the species", "atoms_like_it_with_itself": 1, "bond_lengths_ang": {"O": [1.86], "Si": [2.4], "Ge": [2.5, 2.6], "species N": [1.9]}, "height_over_the_clean_face's_outermost_heavy_atom_ang": -1.1, "binding_energy_eV": {"r²SCAN": 105.05, "HSE06": 105.2, "PBEsol": 105.03}, "shifts": [{"from": "the substrate's own line", "eV": {"r²SCAN": 1.42, "HSE06": 1.47, "PBEsol": 1.26}, "initial-state_part_in_r²SCAN_eV": 1.17, "final-state_part_in_r²SCAN_eV": 0.25}], "in_r²SCAN": {"bader_charge_without_and_with_the_hole_e": [1.33, 0.47], "correction_for_the_hole's_images_already_included_eV": 2.66}}, {"line": "O 1s", "atom": "O6", "which_is": "surface O bonded to H and Si, and to Hf of the species", "atoms_like_it_with_itself": 1, "bond_lengths_ang": {"H": [0.97], "Si": [1.86], "species Hf": [2.19]}, "hydrogen_bonds": ["donated to O, 2.17 Å from the H"], "height_over_the_clean_face's_outermost_heavy_atom_ang": 0.2, "binding_energy_eV": {"r²SCAN": 536.37, "HSE06": 536.33, "PBEsol": 536.33}, "in_r²SCAN": {"bader_charge_without_and_with_the_hole_e": [-1.46, -0.93], "correction_for_the_hole's_images_already_included_eV": 2.89}}], "agreement_of_the_functionals": {"shifts_whose_sign_they_agree_on": 4, "shifts_whose_sign_they_disagree_on": 0, "other_shifts_within_0.1_eV_of_zero_in_one_or_more": 1, "their_mean_span": "0.09 eV, or 15% of the shifts' mean size"}, "clean_face's_top_atoms'_binding_energies_in_r²SCAN_eV": ["O bonded to H and Si, 0.0 Å deep: 536.54", "Si bonded to O and 3 Ge, 1.5 Å deep: 104.56", "Si bonded to O, Si and 2 Ge, 1.6 Å deep: 104.53", "Si bonded to O, 2 Si and Ge, 1.6 Å deep: 104.51"], "structure": {"about": "In Å, with z along the outward normal. The atoms with lines are numbered, and the rest of the species and the slab's nearest atoms follow.", "cell_ang": [[11.067, 0.0, 0.0], [0.0, 11.067, 0.0], [0.0, 0.0, 26.0]], "atoms": ["Hf1 0.00 0.00 0.00", "N2 -1.16 0.58 -1.90", "C3 -1.15 2.30 1.67", "N4 1.70 0.62 0.92", "Si5 -0.02 -0.12 -3.23", "O6 1.16 0.27 -1.84", "C -1.05 2.06 -1.89", "C -2.59 0.24 -1.89", "H -1.42 2.49 -2.83", "H -1.65 2.46 -1.07", "H -0.01 2.37 -1.77", "H -3.06 0.70 -1.01", "H -2.73 -0.83 -1.86", "H -3.10 0.63 -2.78", "C 2.78 1.53 0.62", "C 1.72 0.21 2.31", "H 3.76 1.07 0.79", "H 2.74 1.85 -0.42", "H 2.72 2.43 1.25", "H 0.90 -0.47 2.54", "H 1.63 1.07 2.99", "H 2.66 -0.32 2.56", "N -1.37 0.95 1.21", "C -2.64 0.45 1.69", "H -0.17 2.68 1.33", "H -1.17 2.37 2.77", "H -1.92 3.00 1.30", "H -2.82 -0.58 1.37", "H -2.69 0.46 2.79", "H -3.49 1.06 1.33", "C -1.42 -2.72 0.16", "N -0.16 -2.00 0.25", "C 0.93 -2.88 0.61", "H -2.23 -2.06 -0.15", "H -1.36 -3.52 -0.59", "H -1.69 -3.17 1.12", "H 1.87 -2.33 0.66", "H 0.75 -3.35 1.59", "H 1.04 -3.69 -0.12", "H 2.11 0.09 -1.89", "H 2.15 2.94 -2.27", "H -3.51 -2.93 -2.20", "Si 0.68 1.50 -4.86", "O -0.85 5.65 -2.13", "Ge 1.48 -2.11 -3.58", "H -3.74 3.31 -2.18", "H 2.05 -2.53 -2.20", "Ge -1.93 -1.18 -4.66", "H -1.52 5.15 -1.65", "O -6.80 0.28 -2.04", "Ge -5.00 1.62 -4.81", "Ge -3.02 -3.15 -3.65", "Si -2.25 4.42 -4.94", "Ge -4.11 3.59 -3.65", "Ge 2.52 2.53 -3.71", "H -6.39 -0.58 -1.88", "Ge -3.53 0.10 -6.08", "Si -0.78 2.93 -6.10", "Si -1.31 6.14 -3.66", "Si -6.90 0.72 -3.66"]}, "run_times": ["the ground state of a slab in VASP, in PBEsol and then r²SCAN, with its answer to a field (121 atoms): 955 s on 16 vCPUs (Intel Xeon).", "the ground state of a slab in VASP, in PBEsol and then r²SCAN and then HSE06 (121 atoms): 2,624 s on 16 vCPUs (Intel Xeon).", "a core hole of a slab in VASP, in PBEsol and then r²SCAN, 6 runs (121 atoms): 507 to 908 s each on 16 vCPUs (AMD EPYC, Intel Xeon).", "a core hole of a slab in VASP, in PBEsol and then r²SCAN and then HSE06, 6 runs (121 atoms): 1,277 to 1,539 s each on 16 vCPUs (AMD EPYC, Intel Xeon)."]}